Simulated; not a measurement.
{"formula": "Sc4Pd3Ga", "space_group": "R-3m", "property": "pair of antisites", "of": {"defect": "Ga and Pd on each other's sites", "charge": 0}, "method": {"name": "r²SCAN supercell, relaxed in a fixed cell", "program": "dft", "known_error": "It wasn't checked against measurement; in our tests larger cells changed it by up to 0.52 eV, and may change it by more where the two atoms aren't neighbours or leave their sites."}, "notes": ["Two nearby atoms of unlike elements, from among Ga, Pd and Sc, were exchanged in a supercell of 48 atoms that repeats every 9.4 Å, and all atoms were relaxed in the fixed cell.", "An element's sites are numbered in the order in which the structure lists them."], "structure": {"cell": {"a": 4.678, "c": 22.955}, "sites": [["Sc", "6c", 0, 0, 0.1224], ["Sc", "6c", 0, 0, 0.3732], ["Pd", "3a", 0, 0, 0], ["Pd", "6c", 0, 0, 0.2458], ["Ga", "3b", 0, 0, 0.5]], "relaxed_in": "r²SCAN", "starting_structure": "a calculated one from the Alexandria database"}, "values": {"energy_to_exchange_two_nearby_atoms_eV": 0.05}, "ground_state": {"method": "r²SCAN", "program": "dft", "energy_above_hull_meV_per_atom": 1, "magnetic_order": "none"}, "notes_on_the_results": {"notes": ["The cheapest pair is Ga–Pd2 (3.25 Å), whose exchange takes 0.05 eV.", "The mean distance to the atoms that were nearest to each site goes from 2.89 to 2.86 Å with Pd on Ga's site (8 Sc) and from 2.87 to 2.89 Å with Ga on Pd2's site (8 Sc).", "A learned potential (PET-OMat) gave DFT its first guesses, and found no other low minimum by pushing the atoms around this pair, leaving aside any in which it goes back. Also relaxed: Ga–Pd1 (4.68 Å), 0.09 eV higher. Further pairs were relaxed only with that potential, which puts Pd2–Sc1 (2.83 Å), Pd2–Sc2 (2.91 Å), Pd2–Sc1 (2.82 Å) and 5 more higher, though it can misrank them."]}, "run_times": {"this_property": ["The learned potential PET-OMat, relaxations of a supercell with an antisite pair (48 atoms, 10 defect positions): 21 s on 16 vCPUs (Intel Xeon).", "r²SCAN relaxation in a fixed cell, 3 runs (48 atoms, 3×3×3 k-mesh): from 59 s (4 steps) to 2.7 min (5 steps) on 16 vCPUs (AMD EPYC), summing to 5.0 min.", "r²SCAN single point, 7 runs: from 42 s (8 atoms, 1,080 k-points) to 5.2 min (48 atoms, 180 k-points) on 16 vCPUs, summing to 18 min.", "r²SCAN single point (8 atoms, 162 k-points): 13 s on 4 vCPUs (AMD EPYC).", "Together these used 6.3 vCPU-hours.", "Its runs, timed or not, include those on the perfect crystal."]}}